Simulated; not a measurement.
{"formula": "SrPd3Hf4O12", "space_group": "Im-3", "property": "band gap under pressure", "method": {"name": "r²SCAN, from cells of slightly less and more volume with the shape and atoms relaxed, at 0 K", "program": "dft", "known_error": "In our tests of r²SCAN on nine mostly stiff crystals without moments, the gap's dE/d ln V was on average 1.0 eV from the measured one and its dE/dP 7 meV per GPa, though a soft crystal's error per GPa can be many times that."}, "notes": ["The slopes leave out spin–orbit coupling, which can change them.", "The remaining notes are on the crystal's structure and ground state.", "In our tests on compounds of Rh, Ir, Pd, Pt or Au with oxygen or a halogen, the gap in r²SCAN was typically 30 to 50% narrower than HSE06's, which may itself be too wide."], "structure": {"cell": {"a": 7.849}, "sites": [["Sr", "2a", 0, 0, 0], ["Pd", "6b", 0, 0.5, 0.5], ["Hf", "8c", 0.25, 0.25, 0.25], ["O", "24g", 0, 0.1715, 0.3007]], "relaxed_in": "r²SCAN", "starting_structure": "a calculated one from the Alexandria database"}, "values": {"gap_slope_with_pressure_meV_per_GPa": 13.0, "gap_slope_with_log_volume_eV": -2.81, "least_direct_gap_slope_with_log_volume_eV": -2.84, "hydrostatic_bulk_modulus_GPa": 217}, "ground_state": {"method": "r²SCAN", "program": "dft", "energy_above_hull_meV_per_atom": 83, "band_gap_eV": 1.49, "band_gap_with_spin_orbit_eV": 1.48, "magnetic_order": "none"}, "notes_on_the_results": {"notes": ["With 2% less and more volume (steps of 0.02 in ln V), and the shape and atoms relaxed, the pressure changes by +4.54 and −4.15 GPa, which is a bulk modulus of 217 GPa.", "The r²SCAN gap changes by +56 meV when squeezed and by −56 meV when stretched, so dE/d ln V is −2.81 eV and dE/dP is 13.0 meV per GPa.", "The least direct gap changes by +57 meV when squeezed and by −57 meV when stretched, so its dE/d ln V is −2.84 eV and its dE/dP is 13.1 meV per GPa."]}, "run_times": {"this_property": ["r²SCAN relaxation in a fixed cell, 3 runs (20 atoms, 6×6×6 k-mesh): from 6 s (1 step) to 12 s (3 steps) on 16 vCPUs (AMD EPYC), summing to 30 s.", "r²SCAN single point with band energies, 3 runs (20 atoms, 32 k-points, bands at 27 k-points): 14 to 15 s each on 4 vCPUs (AMD EPYC), summing to 43 s.", "Together these used 11 vCPU-minutes."]}}